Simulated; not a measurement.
{"formula": "Mn2NiGaC", "space_group": "P4/mmm", "property": "Bader charges", "method": {"name": "r²SCAN, with Bader's analysis of the density", "program": "our DFT code", "known_error": "In our tests on over 100 crystals, our DFT code's and VASP's mean charges of an element differed by 0.01 e in the median, and by about 0.3 e at most, in perchlorates, where our DFT code's match a calculation with all the electrons."}, "notes": ["Sites are numbered by element in the order of the structure's list, and are given only where an element's atoms differ by 0.05 e or more.", "A range is over the atoms of one site, which the magnetic order or its distortion makes unlike.", "A Bader charge is not an oxidation state: in a salt it's usually smaller, and in an alloy it also counts how the atoms share the space.", "Our own script averages the atoms' charges, and gives any maximum of the density on a bond between two like atoms of a non-metal or metalloid to those atoms.", "Electrons between the atoms, as in an electride, count as an atom's unless the density has a maximum there.", "The remaining notes are on the crystal's structure and ground state.", "r²SCAN can give a metal moments that are too large, or that the real one lacks, and can choose the wrong order."], "values": {"mean_charges_e": {"Mn": 0.76, "Ni": 0.12, "Ga": -0.21, "C": -1.42}, "charges_of_unlike_sites_e": {"Ni": {"from": 0.08, "to": 0.15}, "C": {"from": -1.45, "to": -1.39}}, "mean_basin_volumes_Å3": {"Mn": 10.7, "Ni": 11.5, "Ga": 16.1, "C": 9.2}}, "structure": {"cell": {"a": 3.927, "c": 3.778}, "sites": [["Mn", "2e", 0, 0.5, 0.5], ["Ni", "1a", 0, 0, 0], ["Ga", "1c", 0.5, 0.5, 0], ["C", "1b", 0, 0, 0.5]], "relaxed_in": "r²SCAN", "starting_structure": "a calculated one from the Alexandria database"}, "ground_state": {"method": "r²SCAN", "program": "our DFT code", "energy_above_hull_meV_per_atom": 114, "magnetic_order": "antiferromagnetic"}, "run_times": {"this_property": ["Our DFT code, r²SCAN single point with Bader charges (20 atoms, 500 k-points, spin-polarised): 34 s on 16 vCPUs (AMD EPYC)."]}}